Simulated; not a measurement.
{"formula": "Zr2TiC2", "space_group": "C2/m", "property": "Bader charges", "method": {"name": "r²SCAN, with Bader's analysis of the density", "program": "our DFT code", "known_error": "In our tests on over 100 crystals, our DFT code's and VASP's mean charges of an element differed by 0.01 e in the median, and by about 0.3 e at most, in perchlorates, where our DFT code's match a calculation with all the electrons."}, "notes": ["Sites are numbered by element in the order of the structure's list, and are given only where an element's atoms differ by 0.05 e or more.", "A Bader charge is not an oxidation state: in a salt it's usually smaller, and in an alloy it also counts how the atoms share the space.", "Our own script averages the atoms' charges, and gives any maximum of the density on a bond between two like atoms of a non-metal or metalloid to those atoms.", "Electrons between the atoms, as in an electride, count as an atom's unless the density has a maximum there."], "structure": {"cell": {"a": 10.416, "b": 4.702, "c": 6.445, "beta": 112.71}, "sites": [["Zr", "4i", 0.0168, 0, 0.2513], ["Zr", "4i", 0.3315, 0, 0.9128], ["Ti", "4i", 0.3479, 0, 0.4032], ["C", "4i", 0.1717, 0, 0.091], ["C", "4i", 0.4962, 0, 0.7347]], "relaxed_in": "r²SCAN", "starting_structure": "a calculated one from the Alexandria database"}, "values": {"mean_charges_e": {"Zr": 1.6, "Ti": 1.15, "C": -2.17}, "charges_of_unlike_sites_e": {"Zr1": 1.43, "Zr2": 1.77}, "mean_basin_volumes_Å3": {"Zr": 14.6, "Ti": 13.8, "C": 14.9}}, "ground_state": {"method": "r²SCAN", "program": "our DFT code", "energy_above_hull_meV_per_atom": 65, "magnetic_order": "none"}, "run_times": {"this_property": ["Our DFT code, r²SCAN single point with Bader charges (10 atoms, 600 k-points): 11 s on 16 vCPUs (AMD EPYC)."]}}